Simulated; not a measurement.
{"material": "amorphous Sc₀.₉Si₀.₁O₁.₅₅ on 3C-SiC", "family": "amorphous insulators on silicon, germanium and other cubic channels", "design": {"channel": "3C-SiC", "host": "Sc", "guest": "Si", "share": 0.1, "nitrogen": 0}, "what": "one periodic stack of amorphous Sc₀.₉Si₀.₁O₁.₅₅ and 3C-SiC(001), with two interfaces", "formula": "Sc30C60O71Si73", "method": "A stack is periodic, with two abrupt interfaces on 3C-SiC(001), and has no native oxide, interlayer, hydrogen or fixed charge. Both of the channel's faces end in Si. The insulator has just enough extra anions to take the electrons of the faces' cut bonds. The insulator was melted and quenched between the faces by the learned potential PET-MAD, with every mass set to 25 u, under restraints that keep the channel whole, its back bonds free of anions, the anions apart and the film unpolarised. Then r²SCAN relaxed it for up to about eight steps at one k-point, with the channel's inner planes held, and lined up the two sides by the potentials at their atoms. The insulator's edges are medians over 6 cells of the glass alone, which PET-MAD quenched and r²SCAN relaxed. They are from PBE0 with 1/ε∞ of exact exchange, in one snapshot of PET-MAD's zero-point and 300 K vibrations. The channel's edges are HSE06's at r²SCAN's lattice, with the valence edge raised as spin–orbit coupling raises r²SCAN's. The code is our DFT code, but for the channel's lattice and spin–orbit shift and the glass's ε∞, which are VASP's.", "check_against_measurements": {"summary": "This method failed its check, against internal photoemission from one group on 12 channels and photoemission from seven groups on silicon. Between channels, a change in the insulator's conduction edge over the channel's valence edge was 0.68 eV off (root mean square), where 0.5 was allowed and predicting no change gives 0.70. A change of insulator was 0.69 eV off for electrons, against 0.64, and 0.87 for holes, against 0.92. Without silica, both were about twice as far off as predicting no change. Against internal photoemission, the conduction edges of insulators other than silica lay 0.5 eV too low on silicon, on average, and 0.5 eV too high on germanium. Barriers for holes were 0.7 eV too high on average, and Al₂O₃'s and HfO₂'s on silicon 0.9 to 2.3 eV too high. Nine of the alloy channels weren't compared, SiGe among them. The channel's gap, which the barrier for electrons subtracts, is unchecked, as are the density, the permittivity and the bonds.", "properties": {}}, "caveats": ["The potential feels no long-range field, and it sets where the ions near the interface end up, and so the interface's dipole. Melting eight pairs again in r²SCAN moved their mean barriers by up to 0.7 eV, and the standard errors leave that out.", "A stack has a gap if r²SCAN gives it over 0.3 eV at its one k-point. The others are averaged in, and the mean is unsound if they are the majority.", "By our own rule, a cell is partly crystallised if its cations' strongest Bragg peak is over half a perfect crystal's. Glassy ones have 0.15 to 0.4 of it, and some lie between.", "The hybrid's gaps of these glasses can miss those of real films by about 2 eV either way. Silica's is 9.9 eV against a measured 8.9 (Afanas'ev and Stesmans, 2000)."], "this_stack": {"electron_barrier_ev": 2.092, "hole_barrier_ev": 1.851, "r2scan_gap_at_one_k_point_ev": 2.374}, "mean_of_all_stacks": {"electron_barrier_ev": 2.749, "hole_barrier_ev": 1.195, "percent_with_a_gap": 100.0}, "partly_crystallised": false, "strongest_bragg_peak_of_the_cations": 0.243, "mean_atom_of_the_channel_faces": {"bonds_to_insulator_anions": 2.15, "bonds_to_insulator_cations": 0.0, "bonds_along_the_face": 0.0, "share_with_under_four_bonds": 0.0}, "largest_force_left_ev_angstrom": 0.456, "quench_ps": 14.4, "structure_from_learned_potential": {"lattice_angstrom": [[8.708, 4.354, 0.0], [-4.354, 8.708, 0.0], [0.0, 0.0, 29.478]], "sites_fractional": [["Si", 0.9795, 0.9881, 0.4428], ["Si", 0.3274, 0.1008, 0.4592], ["Si", 0.1709, 0.3962, 0.4483], ["Si", 0.5264, 0.5155, 0.4474], ["Si", 0.3871, 0.8199, 0.4482], ["Si", 0.6919, 0.8936, 0.4374], ["Si", 0.6129, 0.2042, 0.4385], ["Si", 0.8917, 0.2927, 0.4386], ["Si", 0.8171, 0.6031, 0.4371], ["Si", 0.0959, 0.6938, 0.4383], ["C", 0.2511, 0.2502, 0.4134], ["C", 0.3474, 0.9587, 0.4078], ["C", 0.4478, 0.6546, 0.4109], ["C", 0.5523, 0.359, 0.4078], ["C", 0.6496, 0.0491, 0.4037], ["C", 0.7514, 0.7482, 0.4029], ["C", 0.8533, 0.4474, 0.4035], ["C", 0.9467, 0.1415, 0.4056], ["C", 0.0452, 0.8486, 0.4051], ["C", 0.146, 0.5429, 0.4054], ["Si", 0.1047, 0.1974, 0.3716], ["Si", 0.2005, 0.9039, 0.3702], ["Si", 0.301, 0.5977, 0.371], ["Si", 0.3965, 0.3024, 0.3722], ["Si", 0.4946, 0.0007, 0.369], ["Si", 0.5951, 0.6993, 0.3692], ["Si", 0.6995, 0.4019, 0.3681], ["Si", 0.7996, 0.0979, 0.3674], ["Si", 0.9002, 0.8003, 0.367], ["Si", 0.0018, 0.498, 0.3672], ["C", 0.15, 0.05, 0.3323], ["C", 0.45, 0.15, 0.3323], ["C", 0.35, 0.45, 0.3323], ["C", 0.65, 0.55, 0.3323], ["C", 0.55, 0.85, 0.3323], ["C", 0.85, 0.95, 0.3323], ["C", 0.75, 0.25, 0.3323], ["C", 0.05, 0.35, 0.3323], ["C", 0.95, 0.65, 0.3323], ["C", 0.25, 0.75, 0.3323], ["Si", 0.0, 0.0, 0.2954], ["Si", 0.3, 0.1, 0.2954], ["Si", 0.2, 0.4, 0.2954], ["Si", 0.5, 0.5, 0.2954], ["Si", 0.4, 0.8, 0.2954], ["Si", 0.7, 0.9, 0.2954], ["Si", 0.6, 0.2, 0.2954], ["Si", 0.9, 0.3, 0.2954], ["Si", 0.8, 0.6, 0.2954], ["Si", 0.1, 0.7, 0.2954], ["C", 0.25, 0.25, 0.2585], ["C", 0.35, 0.95, 0.2585], ["C", 0.45, 0.65, 0.2585], ["C", 0.55, 0.35, 0.2585], ["C", 0.65, 0.05, 0.2585], ["C", 0.75, 0.75, 0.2585], ["C", 0.85, 0.45, 0.2585], ["C", 0.95, 0.15, 0.2585], ["C", 0.05, 0.85, 0.2585], ["C", 0.15, 0.55, 0.2585], ["Si", 0.1, 0.2, 0.2216], ["Si", 0.2, 0.9, 0.2216], ["Si", 0.3, 0.6, 0.2216], ["Si", 0.4, 0.3, 0.2216], ["Si", 0.5, 1.0, 0.2216], ["Si", 0.6, 0.7, 0.2216], ["Si", 0.7, 0.4, 0.2216], ["Si", 0.8, 0.1, 0.2216], ["Si", 0.9, 0.8, 0.2216], ["Si", 1.0, 0.5, 0.2216], ["C", 0.15, 0.05, 0.1846], ["C", 0.45, 0.15, 0.1846], ["C", 0.35, 0.45, 0.1846], ["C", 0.65, 0.55, 0.1846], ["C", 0.55, 0.85, 0.1846], ["C", 0.85, 0.95, 0.1846], ["C", 0.75, 0.25, 0.1846], ["C", 0.05, 0.35, 0.1846], ["C", 0.95, 0.65, 0.1846], ["C", 0.25, 0.75, 0.1846], ["Si", 0.0, 0.0, 0.1477], ["Si", 0.3, 0.1, 0.1477], ["Si", 0.2, 0.4, 0.1477], ["Si", 0.5, 0.5, 0.1477], ["Si", 0.4, 0.8, 0.1477], ["Si", 0.7, 0.9, 0.1477], ["Si", 0.6, 0.2, 0.1477], ["Si", 0.9, 0.3, 0.1477], ["Si", 0.8, 0.6, 0.1477], ["Si", 0.1, 0.7, 0.1477], ["C", 0.25, 0.25, 0.1108], ["C", 0.35, 0.95, 0.1108], ["C", 0.45, 0.65, 0.1108], ["C", 0.55, 0.35, 0.1108], ["C", 0.65, 0.05, 0.1108], ["C", 0.75, 0.75, 0.1108], ["C", 0.85, 0.45, 0.1108], ["C", 0.95, 0.15, 0.1108], ["C", 0.05, 0.85, 0.1108], ["C", 0.15, 0.55, 0.1108], ["Si", 0.0988, 0.2011, 0.0709], ["Si", 0.1985, 0.9021, 0.0744], ["Si", 0.3006, 0.5993, 0.0755], ["Si", 0.3996, 0.3006, 0.0703], ["Si", 0.4988, 0.004, 0.0727], ["Si", 0.5999, 0.6999, 0.0761], ["Si", 0.698, 0.3989, 0.0719], ["Si", 0.8019, 0.1023, 0.0721], ["Si", 0.9012, 0.7985, 0.0762], ["Si", 0.0008, 0.4988, 0.0741], ["C", 0.1442, 0.0465, 0.0325], ["C", 0.4443, 0.1508, 0.0278], ["C", 0.3509, 0.4569, 0.0362], ["C", 0.6469, 0.5552, 0.0381], ["C", 0.5524, 0.8495, 0.0401], ["C", 0.8523, 0.9434, 0.0385], ["C", 0.7511, 0.2508, 0.0299], ["C", 0.0526, 0.3551, 0.0333], ["C", 0.9504, 0.6522, 0.0391], ["C", 0.2509, 0.7504, 0.0405], ["Si", 0.9967, 0.968, 0.9987], ["Si", 0.2884, 0.0726, 0.9895], ["Si", 0.2039, 0.4191, 0.9972], ["Si", 0.4949, 0.526, 0.9998], ["Si", 0.4018, 0.8004, 0.0061], ["Si", 0.7035, 0.8867, 0.0044], ["Si", 0.6057, 0.178, 0.9909], ["Si", 0.9002, 0.3338, 0.9934], ["Si", 0.7961, 0.6111, 0.0038], ["Si", 0.1053, 0.6939, 0.0051], ["O", 0.6842, 0.4601, 0.7605], ["Sc", 0.3388, 0.7272, 0.6316], ["O", 0.5067, 0.2433, 0.7043], ["O", 0.0775, 0.8172, 0.857], ["Sc", 0.9885, 0.6073, 0.6066], ["O", 0.8422, 0.4817, 0.9735], ["O", 0.0405, 0.5029, 0.6739], ["O", 0.9534, 0.6508, 0.4663], ["O", 0.8266, 0.5162, 0.5785], ["O", 0.0287, 0.1175, 0.8658], ["O", 0.4734, 0.5051, 0.4996], ["O", 0.512, 0.8458, 0.6194], ["O", 0.2783, 0.4246, 0.8674], ["O", 0.1912, 0.6501, 0.778], ["Sc", 0.8308, 0.2977, 0.5808], ["O", 0.5671, 0.4126, 0.8426], ["O", 0.6108, 0.1989, 0.7919], ["O", 0.6263, 0.3382, 0.5619], ["Sc", 0.0817, 0.9481, 0.9041], ["O", 0.1421, 0.0188, 0.5794], ["O", 0.2151, 0.4722, 0.4938], ["Sc", 0.1889, 0.3773, 0.6329], ["O", 0.9275, 0.0039, 0.9497], ["O", 0.3405, 0.389, 0.757], ["Sc", 0.1851, 0.2513, 0.8955], ["O", 0.4697, 0.9616, 0.7949], ["O", 0.6488, 0.7501, 0.7023], ["O", 0.7506, 0.7502, 0.9753], ["O", 0.8875, 0.7355, 0.6506], ["O", 0.3536, 0.9406, 0.4934], ["O", 0.3824, 0.178, 0.8762], ["Sc", 0.8468, 0.4775, 0.7124], ["O", 0.1627, 0.8306, 0.6553], ["Si", 0.675, 0.3559, 0.8047], ["Sc", 0.9953, 0.9131, 0.62], ["O", 0.6153, 0.2223, 0.9367], ["O", 0.6812, 0.5039, 0.669], ["Si", 0.8398, 0.15, 0.6845], ["O", 0.2586, 0.3258, 0.9563], ["Sc", 0.5433, 0.3728, 0.6314], ["O", 0.8276, 0.3123, 0.8214], ["O", 0.0031, 0.7848, 0.5641], ["O", 0.3279, 0.3495, 0.5786], ["Sc", 0.1696, 0.8702, 0.5327], ["Sc", 0.1308, 0.6637, 0.7093], ["O", 0.3758, 0.4363, 0.6696], ["Sc", 0.093, 0.1807, 0.5409], ["Sc", 0.7904, 0.9502, 0.5443], ["O", 0.3505, 0.6863, 0.7], ["Sc", 0.5362, 0.5816, 0.7246], ["O", 0.7329, 0.0539, 0.8627], ["O", 0.8745, 0.2731, 0.7181], ["O", 0.2291, 0.7456, 0.4679], ["O", 0.4441, 0.6704, 0.9759], ["Sc", 0.5018, 0.8517, 0.5458], ["O", 0.8804, 0.9389, 0.7761], ["O", 0.5172, 0.5739, 0.5977], ["Sc", 0.6505, 0.5445, 0.5432], ["O", 0.1564, 0.8906, 0.7472], ["O", 0.0237, 0.3272, 0.4704], ["O", 0.2273, 0.2274, 0.689], ["O", 0.7514, 0.2512, 0.4664], ["Si", 0.358, 0.3156, 0.7087], ["O", 0.7883, 0.9422, 0.6105], ["O", 0.0383, 0.3234, 0.5895], ["O", 0.0785, 0.0096, 0.4854], ["O", 0.5976, 0.0313, 0.5516], ["O", 0.2731, 0.1805, 0.5062], ["O", 0.6642, 0.0201, 0.9737], ["Sc", 0.5304, 0.0804, 0.8444], ["O", 0.9438, 0.2659, 0.9458], ["O", 0.3648, 0.9282, 0.9738], ["O", 0.0703, 0.8281, 0.9738], ["O", 0.6875, 0.5562, 0.4685], ["O", 0.4667, 0.6532, 0.7829], ["Sc", 0.3161, 0.5304, 0.5478], ["O", 0.1979, 0.5742, 0.6058], ["Sc", 0.6782, 0.7019, 0.6324], ["Sc", 0.5448, 0.0737, 0.7401], ["O", 0.3237, 0.752, 0.5579], ["O", 0.681, 0.7535, 0.5484], ["O", 0.8281, 0.9387, 0.4682], ["O", 0.2052, 0.0836, 0.9405], ["O", 0.7631, 0.2135, 0.6389], ["Sc", 0.3571, 0.8166, 0.7596], ["O", 0.5612, 0.8402, 0.4679], ["O", 0.7164, 0.0374, 0.6999], ["O", 0.9339, 0.6741, 0.7409], ["O", 0.4903, 0.1596, 0.4719], ["Sc", 0.8753, 0.1121, 0.8179], ["O", 0.393, 0.9742, 0.7079], ["O", 0.5307, 0.4411, 0.9565], ["O", 0.1485, 0.5638, 0.9739], ["Sc", 0.8259, 0.8404, 0.7166], ["Sc", 0.3279, 0.5176, 0.8084], ["Sc", 0.4642, 0.3632, 0.8993], ["O", 0.9724, 0.046, 0.6765], ["Sc", 0.4601, 0.2092, 0.5491], ["O", 0.4782, 0.1743, 0.6158], ["Sc", 0.6075, 0.0313, 0.6302], ["Sc", 0.0329, 0.794, 0.7943], ["O", 0.8876, 0.136, 0.5436], ["Sc", 0.8005, 0.1371, 0.9198], ["Sc", 0.1975, 0.0122, 0.6951]]}, "structure_after_r2scan": {"lattice_angstrom": [[8.708, 4.354, 0.0], [-4.354, 8.708, 0.0], [0.0, 0.0, 29.478]], "sites_fractional": [["Si", 0.9815, 0.9872, 0.4427], ["Si", 0.3311, 0.099, 0.46], ["Si", 0.1739, 0.3958, 0.4493], ["Si", 0.5276, 0.5125, 0.4483], ["Si", 0.3898, 0.8179, 0.4495], ["Si", 0.6934, 0.8924, 0.4374], ["Si", 0.6144, 0.2029, 0.4389], ["Si", 0.8933, 0.2928, 0.4387], ["Si", 0.818, 0.6025, 0.4371], ["Si", 0.0961, 0.6935, 0.4386], ["C", 0.2531, 0.2494, 0.4145], ["C", 0.3489, 0.9578, 0.4092], ["C", 0.4489, 0.6524, 0.412], ["C", 0.5528, 0.3573, 0.4084], ["C", 0.6503, 0.0483, 0.4041], ["C", 0.7526, 0.7476, 0.403], ["C", 0.8545, 0.4471, 0.4036], ["C", 0.9478, 0.1414, 0.406], ["C", 0.0462, 0.848, 0.4052], ["C", 0.1471, 0.542, 0.4063], ["Si", 0.1054, 0.1977, 0.3719], ["Si", 0.2015, 0.9036, 0.3705], ["Si", 0.3016, 0.5972, 0.3714], ["Si", 0.3971, 0.3019, 0.3725], ["Si", 0.4953, 0.0007, 0.3693], ["Si", 0.596, 0.6987, 0.3695], ["Si", 0.6999, 0.4017, 0.3684], ["Si", 0.8002, 0.0977, 0.3676], ["Si", 0.9008, 0.8003, 0.367], ["Si", 0.0027, 0.4979, 0.3675], ["C", 0.15, 0.05, 0.3323], ["C", 0.45, 0.15, 0.3323], ["C", 0.35, 0.45, 0.3323], ["C", 0.65, 0.55, 0.3323], ["C", 0.55, 0.85, 0.3323], ["C", 0.85, 0.95, 0.3323], ["C", 0.75, 0.25, 0.3323], ["C", 0.05, 0.35, 0.3323], ["C", 0.95, 0.65, 0.3323], ["C", 0.25, 0.75, 0.3323], ["Si", 0.0, 0.0, 0.2954], ["Si", 0.3, 0.1, 0.2954], ["Si", 0.2, 0.4, 0.2954], ["Si", 0.5, 0.5, 0.2954], ["Si", 0.4, 0.8, 0.2954], ["Si", 0.7, 0.9, 0.2954], ["Si", 0.6, 0.2, 0.2954], ["Si", 0.9, 0.3, 0.2954], ["Si", 0.8, 0.6, 0.2954], ["Si", 0.1, 0.7, 0.2954], ["C", 0.25, 0.25, 0.2585], ["C", 0.35, 0.95, 0.2585], ["C", 0.45, 0.65, 0.2585], ["C", 0.55, 0.35, 0.2585], ["C", 0.65, 0.05, 0.2585], ["C", 0.75, 0.75, 0.2585], ["C", 0.85, 0.45, 0.2585], ["C", 0.95, 0.15, 0.2585], ["C", 0.05, 0.85, 0.2585], ["C", 0.15, 0.55, 0.2585], ["Si", 0.1, 0.2, 0.2216], ["Si", 0.2, 0.9, 0.2216], ["Si", 0.3, 0.6, 0.2216], ["Si", 0.4, 0.3, 0.2216], ["Si", 0.5, 1.0, 0.2216], ["Si", 0.6, 0.7, 0.2216], ["Si", 0.7, 0.4, 0.2216], ["Si", 0.8, 0.1, 0.2216], ["Si", 0.9, 0.8, 0.2216], ["Si", 1.0, 0.5, 0.2216], ["C", 0.15, 0.05, 0.1846], ["C", 0.45, 0.15, 0.1846], ["C", 0.35, 0.45, 0.1846], ["C", 0.65, 0.55, 0.1846], ["C", 0.55, 0.85, 0.1846], ["C", 0.85, 0.95, 0.1846], ["C", 0.75, 0.25, 0.1846], ["C", 0.05, 0.35, 0.1846], ["C", 0.95, 0.65, 0.1846], ["C", 0.25, 0.75, 0.1846], ["Si", 0.0, 0.0, 0.1477], ["Si", 0.3, 0.1, 0.1477], ["Si", 0.2, 0.4, 0.1477], ["Si", 0.5, 0.5, 0.1477], ["Si", 0.4, 0.8, 0.1477], ["Si", 0.7, 0.9, 0.1477], ["Si", 0.6, 0.2, 0.1477], ["Si", 0.9, 0.3, 0.1477], ["Si", 0.8, 0.6, 0.1477], ["Si", 0.1, 0.7, 0.1477], ["C", 0.25, 0.25, 0.1108], ["C", 0.35, 0.95, 0.1108], ["C", 0.45, 0.65, 0.1108], ["C", 0.55, 0.35, 0.1108], ["C", 0.65, 0.05, 0.1108], ["C", 0.75, 0.75, 0.1108], ["C", 0.85, 0.45, 0.1108], ["C", 0.95, 0.15, 0.1108], ["C", 0.05, 0.85, 0.1108], ["C", 0.15, 0.55, 0.1108], ["Si", 0.098, 0.2002, 0.0715], ["Si", 0.1979, 0.9037, 0.0731], ["Si", 0.3003, 0.6015, 0.0754], ["Si", 0.4024, 0.3, 0.0706], ["Si", 0.4993, 0.0052, 0.072], ["Si", 0.5987, 0.6984, 0.0754], ["Si", 0.6988, 0.3979, 0.0716], ["Si", 0.8028, 0.1011, 0.0724], ["Si", 0.9012, 0.799, 0.0757], ["Si", 0.9994, 0.5007, 0.0748], ["C", 0.1427, 0.0505, 0.0318], ["C", 0.4506, 0.1542, 0.0284], ["C", 0.3514, 0.458, 0.0379], ["C", 0.6442, 0.5519, 0.0368], ["C", 0.5508, 0.8478, 0.0405], ["C", 0.8506, 0.9434, 0.0385], ["C", 0.7581, 0.249, 0.0311], ["C", 0.0496, 0.3562, 0.0362], ["C", 0.9502, 0.6517, 0.0389], ["C", 0.2491, 0.7504, 0.0395], ["Si", 0.9934, 0.9728, 0.9985], ["Si", 0.2859, 0.0915, 0.9879], ["Si", 0.2026, 0.4121, 0.0031], ["Si", 0.4887, 0.5226, 0.998], ["Si", 0.4005, 0.8045, 0.0054], ["Si", 0.7003, 0.8867, 0.0046], ["Si", 0.6191, 0.1766, 0.9918], ["Si", 0.9036, 0.3348, 0.9949], ["Si", 0.7949, 0.6106, 0.0041], ["Si", 0.1046, 0.6918, 0.0039], ["O", 0.6995, 0.4063, 0.7638], ["Sc", 0.3468, 0.7118, 0.6363], ["O", 0.4805, 0.203, 0.7296], ["O", 0.0819, 0.8151, 0.8572], ["Sc", 0.0058, 0.5827, 0.6091], ["O", 0.8412, 0.4798, 0.9745], ["O", 0.0474, 0.448, 0.6782], ["O", 0.9539, 0.6499, 0.4668], ["O", 0.8232, 0.5083, 0.5876], ["O", 0.0199, 0.1224, 0.8671], ["O", 0.4797, 0.4986, 0.5015], ["O", 0.5303, 0.8196, 0.6222], ["O", 0.2811, 0.3688, 0.8732], ["O", 0.2005, 0.6078, 0.7923], ["Sc", 0.8406, 0.2879, 0.5892], ["O", 0.5372, 0.3666, 0.8348], ["O", 0.6523, 0.1383, 0.7971], ["O", 0.6384, 0.3213, 0.5639], ["Sc", 0.0702, 0.9464, 0.9046], ["O", 0.1287, 0.0112, 0.5766], ["O", 0.2214, 0.4617, 0.4964], ["Sc", 0.1974, 0.3457, 0.6349], ["O", 0.9271, 0.0254, 0.9511], ["O", 0.2745, 0.3656, 0.7562], ["Sc", 0.1438, 0.2531, 0.9067], ["O", 0.4884, 0.9038, 0.7985], ["O", 0.6645, 0.7099, 0.7034], ["O", 0.75, 0.7498, 0.9759], ["O", 0.9017, 0.7128, 0.6514], ["O", 0.3585, 0.9312, 0.496], ["O", 0.4573, 0.1192, 0.8846], ["Sc", 0.8539, 0.4158, 0.7141], ["O", 0.1938, 0.8384, 0.6493], ["Si", 0.6727, 0.3083, 0.8086], ["Sc", 0.0097, 0.8939, 0.6202], ["O", 0.6558, 0.2385, 0.9407], ["O", 0.685, 0.4626, 0.6714], ["Si", 0.8575, 0.1062, 0.6943], ["O", 0.2476, 0.2815, 0.9711], ["Sc", 0.5363, 0.3616, 0.6291], ["O", 0.804, 0.2832, 0.8425], ["O", 0.0312, 0.752, 0.5684], ["O", 0.3512, 0.3335, 0.5832], ["Sc", 0.1779, 0.8579, 0.5334], ["Sc", 0.1555, 0.5707, 0.7257], ["O", 0.3854, 0.392, 0.6766], ["Sc", 0.0878, 0.1742, 0.5374], ["Sc", 0.7938, 0.9524, 0.5431], ["O", 0.3528, 0.6444, 0.7037], ["Sc", 0.549, 0.5453, 0.725], ["O", 0.77, 0.0066, 0.8669], ["O", 0.889, 0.2067, 0.7368], ["O", 0.2294, 0.7418, 0.4688], ["O", 0.4452, 0.6723, 0.9757], ["Sc", 0.5113, 0.8278, 0.5474], ["O", 0.8867, 0.8959, 0.7775], ["O", 0.5262, 0.5564, 0.598], ["Sc", 0.6619, 0.5281, 0.5427], ["O", 0.1605, 0.8284, 0.7483], ["O", 0.0248, 0.3266, 0.4711], ["O", 0.2279, 0.1843, 0.6877], ["O", 0.7531, 0.2511, 0.4666], ["Si", 0.3417, 0.2762, 0.7152], ["O", 0.8087, 0.9391, 0.6087], ["O", 0.0491, 0.3239, 0.5872], ["O", 0.077, 0.0039, 0.4866], ["O", 0.5994, 0.012, 0.5545], ["O", 0.2779, 0.1708, 0.5084], ["O", 0.6535, 0.0165, 0.9746], ["Sc", 0.5693, 0.0027, 0.851], ["O", 0.965, 0.282, 0.9458], ["O", 0.3599, 0.9375, 0.9766], ["O", 0.0614, 0.8275, 0.973], ["O", 0.6896, 0.554, 0.4689], ["O", 0.4728, 0.5992, 0.7834], ["Sc", 0.3241, 0.5169, 0.5508], ["O", 0.2161, 0.5499, 0.6135], ["Sc", 0.6948, 0.6628, 0.6331], ["Sc", 0.5523, 0.023, 0.7453], ["O", 0.3306, 0.7347, 0.5606], ["O", 0.6921, 0.7371, 0.5493], ["O", 0.8292, 0.9385, 0.4684], ["O", 0.2072, 0.074, 0.9349], ["O", 0.8172, 0.2044, 0.6512], ["Sc", 0.3621, 0.7709, 0.7645], ["O", 0.5658, 0.8371, 0.4689], ["O", 0.7202, 0.003, 0.7001], ["O", 0.9464, 0.6153, 0.7437], ["O", 0.4953, 0.1549, 0.4739], ["Sc", 0.8727, 0.08, 0.8135], ["O", 0.3977, 0.9265, 0.7146], ["O", 0.4956, 0.4273, 0.955], ["O", 0.1512, 0.553, 0.9754], ["Sc", 0.8488, 0.7922, 0.717], ["Sc", 0.3397, 0.4612, 0.8134], ["Sc", 0.4757, 0.3117, 0.8994], ["O", 0.9798, 0.9923, 0.6853], ["Sc", 0.4729, 0.1892, 0.551], ["O", 0.5053, 0.1576, 0.6214], ["Sc", 0.6234, 0.0004, 0.6321], ["Sc", 0.0362, 0.7532, 0.7983], ["O", 0.8819, 0.1401, 0.5446], ["Sc", 0.8243, 0.1675, 0.9076], ["Sc", 0.204, 0.9696, 0.7002]]}, "definitions": "The barrier for holes is the channel's valence edge less the insulator's, and that for electrons is the insulator's conduction edge less the channel's. By our own rule, the glass's valence edge passes over one filled level for every 20 anions, which in oxides usually puts it 0.2 to 0.7 eV under the highest, and with nitrogen can put it further. Its conduction edge passes over up to as many empty levels that are spread over fewer than ten atoms.", "run_times": ["r²SCAN and HSE06 on the channel's crystal in our DFT code (8 atoms): 9 s on 16 vCPUs (AMD EPYC).", "melt, quench and vibrations of the glass with PET-MAD, 6 runs (107 atoms): 1,843 to 2,151 s each on 4 vCPUs (AMD EPYC).", "r²SCAN relaxation of the glass in our DFT code, 6 runs (107 atoms): 164 to 900 s each on 16 vCPUs (AMD EPYC, Intel Xeon).", "levels of the glass in our DFT code, once with HSE06 and twice with dielectric-dependent PBE0, 6 runs (107 atoms): 231 to 603 s each on 16 vCPUs (AMD EPYC, Intel Xeon).", "melt and quench of the insulator on the channel with PET-MAD, 10 runs (234 atoms): 559 to 1,504 s each on 16 vCPUs (AMD EPYC, Intel Xeon).", "r²SCAN relaxation of the stack in our DFT code, 10 runs (234 atoms): 95 to 248 s each on 16 vCPUs (AMD EPYC, Intel Xeon)."]}